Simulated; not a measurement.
{"material": "LaGa₀.₂₅Y₀.₇₅O₃/LaScO₃ on BaSn₀.₇₅Ti₀.₂₅O₃(001)", "family": "junctions of perovskite oxides", "design": {"substrate": "BaSn0.75Ti0.25O3", "face": "001", "first": "LaGa0.25Y0.75O3", "second": "LaScO3"}, "junction": "LaGa₀.₂₅Y₀.₇₅O₃/LaScO₃ on BaSn₀.₇₅Ti₀.₂₅O₃(001)", "structure": "perovskite", "substrate": "BaSn₀.₇₅Ti₀.₂₅O₃", "face": "(001)", "method": {"program": "dft", "version": "0.2.0 for most permittivities and relaxations of superlattices", "settings": "PAW at 520 eV. Each layer is relaxed in r²SCAN as a strained bulk crystal. Its band edges are those of a dielectric-dependent hybrid, which is PBE0 with its share of exact exchange set once to the inverse of the layer's electronic permittivity in r²SCAN. r²SCAN adds the shifts from a finer k-mesh and from spin–orbit coupling. The potentials at the atoms of an r²SCAN superlattice line up the two layers, whose middles are held while the interfaces relax, and the barriers are the mean of its two interfaces'."}, "check_against_measurements": {"summary": "The barrier for holes was compared with five measured junctions (Schafranek et al., 2011; Treske et al., 2015; Baniecki et al., 2017; Kim et al., 2019; Hoffmann et al., 2026), which are too few for a verdict. Two of the five are photoemission values that their authors think 0.3 and 0.4 eV too small, and two more junctions were left out since laboratories disagree. Its mean error was 0.58 eV in a value, more than the measured values' mean size of 0.34 eV, and 0.43 eV in a change between two junctions, which beats predicting no change (0.73 eV) only through one of the five. Two barriers calculated as 1.1 eV were measured as 0.16 and 0.30 eV, and one calculated as −0.54 eV as 0.15 eV. HSE06, which hadn't been chosen beforehand, did better on the same five, with 0.37 eV in a value and 0.16 eV in a change. The barrier for electrons did worse than predicting no change, with a mean error of 1.2 eV on six junctions, whose values were derived from valence offsets and gaps, or from tunnelling fits that their authors call underestimates (Kim et al., 2017 and 2019; Cho et al., 2021). Alloys and the gaps are unchecked.", "properties": {"barrier for holes": {"bar": "missed, with too few cases, an error in a change of 0.43 eV, against a bar of 0.35 and 0.73 for predicting no change, and an error in a value of 0.58 eV, against a bar of 0.17", "least_change_taken_as_resolved": "0.75 eV"}}, "failed": {"barrier for electrons": "an error in a change of 0.83 eV, against a bar of 0.13 and 0.27 for predicting no change"}}, "warnings": "An alloy is one small ordered cell, the interfaces are undoped, and the atoms don't vibrate. Whether a layer could be grown, or would relax its strain, separate or take another structure, is untested. Each bulk layer keeps a centre of inversion, so a ferroelectric is calculated unpolarised. The superlattice's free planes can polarise. In five junctions with a titanate, barring their moves in the plane changed the r²SCAN line-up by up to 0.05 eV. Relaxed in the DFT code's r²SCAN, eleven alloys' lattice constants lay from 0.1% below to 0.8% above the interpolated ones, so an alloy's strains can be out by that much. Two B cations in equal amounts are in rock-salt order, whose gap may be far from a random alloy's. The layers share an AO plane at one interface and a BO₂ plane at the other, and the barriers are the mean of the two. Those planes leave no charge even where the cations' valences differ, so any electron gas is left out.", "definitions": "The barrier for electrons is the second layer's conduction edge less the first's, and that for holes is the first's valence edge less the second's. Of the four methods, the last is the result, and the only one that the check against measurements speaks of. The substrate only sets the lattice in the plane. Strain is positive under tension, against a lattice that in an alloy is interpolated linearly between calculated ones.", "barriers_from_the_first_layer_into_the_second_eV": {"r²SCAN": {"electrons": -0.572, "holes": 0.178}, "HSE06": {"electrons": -0.247, "holes": 0.144}, "dielectric-dependent hybrid": {"electrons": -0.312, "holes": 0.06}, "that hybrid with spin–orbit coupling": {"electrons": -0.31, "holes": 0.041}}, "calculated_alignment": "between straddling and staggered, as one barrier is under 0.1 eV", "layers": [{"material": "LaGa₀.₂₅Y₀.₇₅O₃", "is_an_ordered_model_of_an_alloy": true, "strains_along_the_cell_vectors_in_the_plane_percent": [-1.41, -1.41], "principal_strains_in_the_plane_percent": [-1.41, -1.41], "strain_along_the_growth_percent": 2.69, "mean_bonds_A": {"Ga–O": 2.053, "Y–O": 2.239}, "mean_B_O_B_angles_degrees": {"in the plane": 143.2, "across the plane": 142.7}, "electronic_permittivity_r2scan": 4.35, "share_of_exact_exchange": 0.23, "orbitals_of_the_edges_r2scan": {"valence": {"O 2p": 0.937, "Y 4p": 0.01, "La 5p": 0.019, "La 5d": 0.014, "La 4f": 0.011}, "conduction": {"O 2s": 0.125, "O 2p": 0.066, "Ga 4s": 0.12, "Y 4s": 0.009, "Y 5s": 0.061, "Y 4d": 0.133, "La 5s": 0.014, "La 6s": 0.159, "La 5d": 0.098, "La 4f": 0.214}}, "gap_eV": {"r²SCAN": 4.795, "HSE06": 5.841, "dielectric-dependent hybrid": 6.385, "that hybrid with spin–orbit coupling": 6.387}, "structure_before_relaxing_A": {"symbols": ["O", "O", "O", "O", "O", "O", "O", "O", "O", "O", "O", "O", "Ga", "Y", "Y", "Y", "La", "La", "La", "La"], "cell": [[5.794, 0.0, 0.0], [0.0, 5.794, 0.0], [0.0, 0.0, 8.383239]], "positions": [[1.30365, 1.59335, -0.209564], [4.20065, 1.30365, 0.209564], [1.59335, 4.49035, -0.209564], [4.49035, 4.20065, 0.209564], [0.289723, 0.0, 2.09581], [2.607277, 2.897, 2.09581], [1.30365, 1.59335, 4.401184], [4.20065, 1.30365, 3.982055], [1.59335, 4.49035, 4.401184], [4.49035, 4.20065, 3.982055], [-0.289723, 0.0, 6.287429], [3.186723, 2.897, 6.287429], [0.0, 0.0, 0.0], [2.897, 2.897, 0.0], [0.0, 0.0, 4.19162], [2.897, 2.897, 4.19162], [2.897, 0.0, 2.09581], [0.0, 2.897, 2.09581], [2.897, 0.0, 6.287429], [0.0, 2.897, 6.287429]]}, "structure_after_relaxing_A": {"symbols": ["O", "O", "O", "O", "O", "O", "O", "O", "O", "O", "O", "O", "Ga", "Y", "Y", "Y", "La", "La", "La", "La"], "cell": [[5.794, 0.0, 0.0], [0.0, 5.794, 0.0], [0.084437, -0.073224, 8.535287]], "positions": [[1.19259, 1.546964, 8.095902], [4.217207, 1.132169, 0.449617], [1.66123, 4.588607, 8.085669], [4.685847, 4.173812, 0.439385], [0.693476, 0.227911, 2.027664], [2.245355, 3.13848, 2.121002], [1.178535, 1.72077, 4.936822], [4.070544, 1.097956, 3.590647], [1.807893, 4.62282, 4.94464], [4.699902, 4.000006, 3.598465], [5.184961, -0.301135, 6.507623], [3.633082, 2.582297, 6.414285], [0.0, -0.0, 0.0], [2.897, 2.897, 0.0], [0.042219, -0.036612, 4.267643], [2.939219, 2.860388, 4.267643], [3.029045, -0.253357, 2.030229], [-0.053403, 2.601586, 2.00721], [2.849392, 0.180133, 6.505058], [0.13784, 3.11919, 6.528077]]}}, {"material": "LaScO₃", "is_an_ordered_model_of_an_alloy": false, "strains_along_the_cell_vectors_in_the_plane_percent": [1.06, 1.06], "principal_strains_in_the_plane_percent": [1.06, 1.06], "strain_along_the_growth_percent": -0.95, "mean_bonds_A": {"Sc–O": 2.115}, "mean_B_O_B_angles_degrees": {"in the plane": 149.6, "across the plane": 146.2}, "electronic_permittivity_r2scan": 4.63, "share_of_exact_exchange": 0.216, "orbitals_of_the_edges_r2scan": {"valence": {"O 2p": 0.959, "La 5p": 0.011, "La 5d": 0.02, "La 4f": 0.006}, "conduction": {"O 2p": 0.021, "Sc 3d": 0.629, "La 5d": 0.096, "La 4f": 0.254}}, "gap_eV": {"r²SCAN": 4.402, "HSE06": 5.737, "dielectric-dependent hybrid": 6.134, "that hybrid with spin–orbit coupling": 6.117}, "structure_before_relaxing_A": {"symbols": ["O", "O", "O", "O", "O", "O", "O", "O", "O", "O", "O", "O", "Sc", "Sc", "Sc", "Sc", "La", "La", "La", "La"], "cell": [[5.794, 0.0, 0.0], [0.0, 5.794, 0.0], [0.0, 0.0, 8.055681]], "positions": [[1.30365, 1.59335, -0.201409], [4.20065, 1.30365, 0.201409], [1.59335, 4.49035, -0.201409], [4.49035, 4.20065, 0.201409], [0.289675, 0.0, 2.01392], [2.607325, 2.897, 2.01392], [1.30365, 1.59335, 4.229249], [4.20065, 1.30365, 3.826431], [1.59335, 4.49035, 4.229249], [4.49035, 4.20065, 3.826431], [-0.289675, 0.0, 6.041761], [3.186675, 2.897, 6.041761], [0.0, 0.0, 0.0], [2.897, 2.897, 0.0], [0.0, 0.0, 4.02784], [2.897, 2.897, 4.02784], [2.897, 0.0, 2.01392], [0.0, 2.897, 2.01392], [2.897, 0.0, 6.041761], [0.0, 2.897, 6.041761]]}, "structure_after_relaxing_A": {"symbols": ["O", "O", "O", "O", "O", "O", "O", "O", "O", "O", "O", "O", "Sc", "Sc", "Sc", "Sc", "La", "La", "La", "La"], "cell": [[5.794, 0.0, 0.0], [0.0, 5.794, 0.0], [0.0, 0.0, 8.029767]], "positions": [[1.19472, 1.711334, 7.610108], [4.09172, 1.185666, 0.419659], [1.70228, 4.608334, 7.610108], [4.59928, 4.082666, 0.419659], [0.58034, 0.190448, 2.007442], [2.31666, 3.087448, 2.007442], [1.19472, 1.711334, 4.434543], [4.09172, 1.185666, 3.595224], [1.70228, 4.608334, 4.434543], [4.59928, 4.082666, 3.595224], [5.21366, -0.190448, 6.022325], [3.47734, 2.706552, 6.022325], [0.0, 0.0, -0.0], [2.897, 2.897, -0.0], [-0.0, 0.0, 4.014884], [2.897, 2.897, 4.014884], [2.947259, -0.239088, 2.007442], [-0.050259, 2.657912, 2.007442], [2.846741, 0.239088, 6.022325], [0.050259, 3.136088, 6.022325]]}}], "superlattice": {"thicknesses_A": {"LaGa₀.₂₅Y₀.₇₅O₃": 23.5, "LaScO₃": 26.1}, "atoms_held": [1, 3, 6, 8, 11, 14, 17, 20, 23, 26, 29, 31, 34, 36, 39, 42, 45, 48, 51, 53, 56, 59, 63, 66, 70, 73, 76, 79, 82, 85, 89, 92, 95, 98, 102, 105, 108, 111, 115, 118], "structure_before_relaxing_A": {"symbols": ["O", "O", "O", "O", "O", "O", "O", "O", "O", "O", "O", "O", "O", "O", "O", "O", "O", "O", "O", "O", "O", "O", "O", "O", "O", "O", "O", "O", "O", "O", "O", "O", "O", "Ga", "Ga", "Ga", "Y", "Y", "Y", "Y", "Y", "Y", "Y", "Y", "La", "La", "La", "La", "La", "La", "La", "La", "La", "La", "La", "O", "O", "O", "O", "O", "O", "O", "O", "O", "O", "O", "O", "O", "O", "O", "O", "O", "O", "O", "O", "O", "O", "O", "O", "O", "O", "O", "O", "O", "O", "O", "O", "O", "O", "O", "O", "O", "O", "O", "Sc", "Sc", "Sc", "Sc", "Sc", "Sc", "Sc", "Sc", "Sc", "Sc", "Sc", "Sc", "Sc", "La", "La", "La", "La", "La", "La", "La", "La", "La", "La", "La", "La", "La"], "cell": [[5.794, 0.0, 0.0], [0.0, 5.794, 0.0], [0.232202, -0.201366, 49.568782]], "positions": [[1.340355, 1.418822, 49.129397], [1.19259, 1.546964, 8.095902], [1.277027, 1.47374, 16.631189], [4.301644, 1.058945, 8.984904], [4.386081, 0.985721, 17.520191], [1.808995, 4.460465, 49.119164], [1.66123, 4.588607, 8.085669], [1.745667, 4.515383, 16.620956], [4.770284, 4.100588, 8.974672], [4.854721, 4.027364, 17.509959], [0.693476, 0.227911, 2.027664], [0.777913, 0.154687, 10.562951], [0.86235, 0.081463, 19.098238], [2.245355, 3.13848, 2.121002], [2.329792, 3.065256, 10.656289], [2.414229, 2.992032, 19.191576], [1.178535, 1.72077, 4.936822], [1.262972, 1.647546, 13.472109], [1.347409, 1.574322, 22.007396], [4.070544, 1.097956, 3.590647], [4.154981, 1.024732, 12.125934], [4.239418, 0.951508, 20.661221], [1.807893, 4.62282, 4.94464], [1.89233, 4.549596, 13.479927], [1.976767, 4.476372, 22.015214], [4.699902, 4.000006, 3.598465], [4.784339, 3.926782, 12.133752], [4.868776, 3.853558, 20.669039], [5.184961, 5.492865, 6.507623], [5.269398, 5.419641, 15.04291], [3.633082, 2.582297, 6.414285], [3.717519, 2.509073, 14.949572], [3.801956, 2.435849, 23.484859], [-0.0, -0.0, 0.0], [0.084437, 5.720776, 8.535287], [0.168874, 5.647552, 17.070574], [2.981437, 2.823776, 8.535287], [3.065874, 2.750552, 17.070574], [0.042219, 5.757388, 4.267643], [0.126656, 5.684164, 12.80293], [0.211093, 5.61094, 21.338217], [2.939219, 2.860388, 4.267643], [3.023656, 2.787164, 12.80293], [3.108093, 2.71394, 21.338217], [3.029045, 5.540643, 2.030229], [3.113482, 5.467419, 10.565516], [3.197919, 5.394195, 19.100803], [5.740597, 2.601586, 2.00721], [5.825034, 2.528362, 10.542497], [0.115471, 2.455138, 19.077784], [2.849392, 0.180133, 6.505058], [2.933829, 0.106909, 15.040345], [0.13784, 3.11919, 6.528077], [0.222277, 3.045966, 15.063364], [0.306714, 2.972742, 23.598651], [1.426922, 1.509968, 25.059822], [1.426922, 1.509968, 33.089589], [1.426922, 1.509968, 41.119356], [4.323922, 0.9843, 25.89914], [4.323922, 0.9843, 33.928907], [4.323922, 0.9843, 41.958674], [4.09172, 1.185666, 0.419659], [1.934482, 4.406968, 25.059822], [1.934482, 4.406968, 33.089589], [1.934482, 4.406968, 41.119356], [4.831482, 3.8813, 25.89914], [4.831482, 3.8813, 33.928907], [4.831482, 3.8813, 41.958674], [4.59928, 4.082666, 0.419659], [0.812542, -0.010918, 27.486923], [0.812542, -0.010918, 35.51669], [0.812542, -0.010918, 43.546457], [2.548862, 2.886082, 27.486923], [2.548862, 2.886082, 35.51669], [2.548862, 2.886082, 43.546457], [1.426922, 1.509968, 29.914024], [1.426922, 1.509968, 37.943791], [1.426922, 1.509968, 45.973558], [4.323922, 0.9843, 29.074705], [4.323922, 0.9843, 37.104472], [4.323922, 0.9843, 45.134239], [1.934482, 4.406968, 29.914024], [1.934482, 4.406968, 37.943791], [1.934482, 4.406968, 45.973558], [4.831482, 3.8813, 29.074705], [4.831482, 3.8813, 37.104472], [4.831482, 3.8813, 45.134239], [5.445862, 5.402186, 23.472039], [5.445862, 5.402186, 31.501806], [5.445862, 5.402186, 39.531573], [5.445862, 5.402186, 47.56134], [3.709542, 2.505186, 31.501806], [3.709542, 2.505186, 39.531573], [3.709542, 2.505186, 47.56134], [0.232202, 5.592634, 25.479481], [0.232202, 5.592634, 33.509248], [0.232202, 5.592634, 41.539015], [3.129202, 2.695634, 25.479481], [3.129202, 2.695634, 33.509248], [3.129202, 2.695634, 41.539015], [2.897, 2.897, -0.0], [0.232202, 5.592634, 29.494365], [0.232202, 5.592634, 37.524132], [0.232202, 5.592634, 45.553899], [3.129202, 2.695634, 29.494365], [3.129202, 2.695634, 37.524132], [3.129202, 2.695634, 45.553899], [3.179461, 5.353546, 27.486923], [3.179461, 5.353546, 35.51669], [3.179461, 5.353546, 43.546457], [0.181943, 2.456546, 27.486923], [0.181943, 2.456546, 35.51669], [5.975943, 2.456546, 43.546457], [3.078943, 0.037722, 23.472039], [3.078943, 0.037722, 31.501806], [3.078943, 0.037722, 39.531573], [3.078943, 0.037722, 47.56134], [0.282461, 2.934722, 31.501806], [0.282461, 2.934722, 39.531573], [0.282461, 2.934722, 47.56134]]}, "structure_after_relaxing_A": {"symbols": ["O", "O", "O", "O", "O", "O", "O", "O", "O", "O", "O", "O", "O", "O", "O", "O", "O", "O", "O", "O", "O", "O", "O", "O", "O", "O", "O", "O", "O", "O", "O", "O", "O", "Ga", "Ga", "Ga", "Y", "Y", "Y", "Y", "Y", "Y", "Y", "Y", "La", "La", "La", "La", "La", "La", "La", "La", "La", "La", "La", "O", "O", "O", "O", "O", "O", "O", "O", "O", "O", "O", "O", "O", "O", "O", "O", "O", "O", "O", "O", "O", "O", "O", "O", "O", "O", "O", "O", "O", "O", "O", "O", "O", "O", "O", "O", "O", "O", "O", "Sc", "Sc", "Sc", "Sc", "Sc", "Sc", "Sc", "Sc", "Sc", "Sc", "Sc", "Sc", "Sc", "La", "La", "La", "La", "La", "La", "La", "La", "La", "La", "La", "La", "La"], "cell": [[5.794, 0.0, 0.0], [0.0, 5.794, 0.0], [0.232202, -0.201366, 49.568782]], "positions": [[1.463372, 1.435247, 49.184774], [1.19259, 1.546964, 8.095902], [1.2762, 1.475665, 16.621609], [4.301644, 1.058945, 8.984904], [4.381558, 0.984131, 17.506179], [1.864952, 4.383839, 49.176593], [1.66123, 4.588607, 8.085669], [1.745404, 4.513515, 16.612184], [4.770284, 4.100588, 8.974672], [4.852357, 4.026173, 17.496643], [0.630133, 0.183778, 1.959766], [0.777913, 0.154687, 10.562951], [0.858243, 0.075642, 19.059065], [2.285543, 3.102003, 2.029066], [2.329792, 3.065256, 10.656289], [2.41489, 2.99338, 19.180646], [1.171865, 1.71143, 4.902521], [1.262972, 1.647546, 13.472109], [1.346283, 1.578164, 21.95684], [4.043172, 1.07268, 3.554242], [4.154981, 1.024732, 12.125934], [4.240257, 0.957465, 20.643865], [1.790047, 4.608334, 4.912146], [1.89233, 4.549596, 13.479927], [1.980424, 4.48681, 21.971902], [4.705969, 3.980015, 3.556163], [4.784339, 3.926782, 12.133752], [4.872036, 3.85056, 20.63648], [5.17296, 5.484388, 6.479162], [5.269398, 5.419641, 15.04291], [3.622184, 2.579049, 6.39052], [3.717519, 2.509073, 14.949572], [3.776222, 2.467227, 23.498769], [0.055408, -0.002342, 0.024535], [0.084437, 5.720776, 8.535287], [0.167392, 5.647085, 17.056561], [2.981437, 2.823776, 8.535287], [3.065571, 2.750447, 17.062278], [0.020364, 5.753433, 4.237898], [0.126656, 5.684164, 12.80293], [0.221401, 5.60632, 21.277246], [2.935621, 2.852948, 4.219264], [3.023656, 2.787164, 12.80293], [3.115379, 2.724984, 21.325212], [3.026561, 5.541748, 1.939901], [3.113482, 5.467419, 10.565516], [3.19905, 5.394264, 19.084488], [5.735379, 2.627537, 1.935436], [5.825034, 2.528362, 10.542497], [0.119408, 2.455814, 19.054557], [2.83374, 0.175823, 6.476385], [2.933829, 0.106909, 15.040345], [0.134732, 3.112952, 6.506647], [0.222277, 3.045966, 15.063364], [0.314014, 2.955788, 23.541021], [1.431203, 1.496454, 25.09922], [1.426922, 1.509968, 33.089589], [1.429764, 1.513797, 41.130589], [4.320552, 0.991356, 25.950188], [4.323922, 0.9843, 33.928907], [4.327909, 0.992841, 41.984869], [4.196268, 1.207631, 0.391396], [1.9044, 4.39132, 25.100502], [1.934482, 4.406968, 33.089589], [1.935368, 4.411636, 41.130706], [4.812226, 3.890098, 25.948967], [4.831482, 3.8813, 33.928907], [4.833371, 3.889189, 41.986464], [4.59636, 4.154585, 0.387846], [0.79449, -0.014382, 27.50325], [0.812542, -0.010918, 35.51669], [0.808342, 0.00116, 43.581843], [2.54943, 2.881349, 27.507207], [2.548862, 2.886082, 35.51669], [2.559218, 2.896986, 43.573038], [1.417917, 1.511313, 29.917992], [1.426922, 1.509968, 37.943791], [1.411473, 1.545506, 45.998166], [4.311819, 0.974496, 29.103917], [4.323922, 0.9843, 37.104472], [4.315135, 0.980752, 45.196739], [1.934007, 4.409381, 29.917587], [1.934482, 4.406968, 37.943791], [1.958555, 4.439088, 45.999929], [4.831957, 3.871702, 29.103494], [4.831482, 3.8813, 37.104472], [4.85013, 3.888045, 45.20867], [5.353734, 5.361879, 23.480966], [5.444661, 5.399979, 31.511338], [5.445862, 5.402186, 39.531573], [5.510475, 5.442413, 47.665529], [3.705754, 2.503354, 31.510853], [3.709542, 2.505186, 39.531573], [3.678431, 2.528417, 47.600529], [0.18999, 5.593532, 25.497021], [0.232202, 5.592634, 33.509248], [0.234351, 5.598802, 41.558185], [3.146505, 2.697892, 25.504687], [3.129202, 2.695634, 33.509248], [3.131501, 2.701544, 41.554576], [2.88035, 2.891985, 0.024394], [0.223601, 5.588941, 29.507967], [0.232202, 5.592634, 37.524132], [0.248056, 5.612578, 45.612401], [3.126922, 2.692341, 29.509389], [3.129202, 2.695634, 37.524132], [3.123976, 2.705348, 45.591452], [3.157167, 5.351772, 27.520157], [3.179461, 5.353546, 35.51669], [3.184029, 5.36415, 43.581489], [0.186332, 2.453077, 27.517281], [0.181943, 2.456546, 35.51669], [5.978881, 2.467583, 43.585938], [3.022909, 0.060155, 23.545636], [3.078739, 0.037803, 31.508733], [3.078943, 0.037722, 39.531573], [3.100663, 0.028432, 47.609851], [0.277573, 2.934614, 31.509591], [0.282461, 2.934722, 39.531573], [0.268733, 2.949511, 47.622991]]}}, "run_times": ["r²SCAN relaxation of a strained layer in the DFT code, 4 runs (20 atoms): 50 to 106 s each on 16 vCPUs (AMD EPYC, Intel Xeon).", "r²SCAN bands and permittivity of a strained layer in the DFT code, 2 runs (20 atoms): 93 to 126 s each on 16 vCPUs (AMD EPYC).", "r²SCAN, HSE06, dielectric-dependent hybrid and spin–orbit levels of a strained layer in the DFT code, 2 runs (20 atoms): 150 to 288 s each on 16 vCPUs (AMD EPYC).", "r²SCAN relaxation of the superlattice (120 atoms): 177 s on 16 vCPUs (AMD EPYC)."]}